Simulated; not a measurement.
{"property": "core-level binding energies and their shifts (XPS)", "surface": "bare Ir(111)", "species": "What this step leaves on the surface.", "step": "Dissociative adsorption, on bare Ir(111): Ru(EtCp)₂ dissociates at a C–H bond of an ethyl's CH₃", "equation": "Ru(EtCp)₂ → C₁₄H₁₇Ru* + H*", "notation": "A star marks what is bound to the surface. EtCp is ethylcyclopentadienyl.", "molecules": ["Ru(EtCp)₂, bis(ethylcyclopentadienyl)ruthenium"], "structure_from": "r²SCAN+rVV10 in our DFT code relaxed it, after a search with a learned potential. Nothing here shows that the step occurs, and the product may have lower forms.", "series": ["Core levels after a step on several surfaces: Ru(EtCp)₂ dissociates at a C–H bond of an ethyl's CH₃, changing the surface"], "slab": "The slab was cut from the bulk crystal, with 4 atomic layers. The lowest 2 are held at the bulk's places. Here its cell has 64 Ir, Ru, 14 C and 18 H in all, on 1.02 nm², which makes 0.98 of the added species per nm².", "definition": "A binding energy is the energy that takes one electron out of that atom's core shell, with the other electrons relaxed and the nuclei held, as in the main line of an X-ray photoelectron spectrum (XPS). It counts from the Fermi level. For a shift from a gas, the clean face's work function is added. A shift is this line less the other, so that a positive one is a higher binding energy. Its initial-state part is the change in the depth of the shell's Kohn–Sham level without a hole, and its final-state part is the rest, which is negative where the hole is better screened. Satellites, multiplets and vibrations are left out.", "method": "Plane-wave PAW DFT in VASP 6.6.1, in r²SCAN, RPBE and PBEsol, all on that one structure, with a cutoff of 450 eV, real-space projectors, Gaussian smearing of 0.15 eV, a shifted 3×3 mesh, and the Coulomb kernel cut off across the vacuum. The PAW files are Ir, Ru, C and H. Each energy is the difference of two self-consistent total energies, with and without the hole (ΔSCF). The hole is spherical and has no spin, and the rest of the core is frozen. The runs have no spin. The electron goes to the Fermi level. Our own classical correction, for a charge and its mirror image with the calculated dipole, takes out the repulsion of the hole's periodic images. Charges are Bader's, from critic2, and count the hole's own. They're only a rough guide to a shift, since a hole makes its atom's basin swell, and the border between two atoms of one element moves easily. So a species' gain of Bader electrons overstates what the hole draws from the slab, most of all where its atom is bonded to the surface. A bond here is a distance within about 0.4 Å of the sum of two covalent radii.", "scale": "The calculation gives only differences, so each functional is made to match one measured line of each element, which no shift depends on: Ru 3d5/2 at 280 eV from the Fermi level in ruthenium (as given by the X-Ray Data Booklet); C 1s at 290.84 eV in CH4 gas (as given by Wang and Chong, 2025); Ir 4f7/2 at 60.8 eV from the Fermi level in iridium (as given by the X-Ray Data Booklet).", "known_errors": "Our lab check was on faces of metals, clean and with atoms or small molecules. r²SCAN missed 19 measured shifts of the substrate's own top atoms by 0.07 eV on average, or 20% of their mean size (RPBE by 0.06 eV and PBEsol by 0.06 eV), and by 0.1 at most, and had the right sign in 15 of the 15 of 0.2 eV or more. It missed 34 binding energies by 0.20 eV on average, or 0.05% (RPBE by 0.26 eV and PBEsol by 0.27 eV), and by 0.7 at most. In a change of those from one species or surface to another it missed by 0.29 eV, or 23% of the changes' mean size. That met our own marks. It had no case like this one, with such a species on this sort of substrate, so these values' errors may be larger. A transition metal's own line in a compound is less sure: r²SCAN missed 6 measured shifts of Ti, Cr, Fe and Co between gases by 0.45 eV on average, or 18% (HSE06 by 0.30 eV). The scale of Ru is set in a metallic crystal, and carries over to other materials less well. On such scales r²SCAN's binding energies of gases were off from measurements by -0.1 to +0.1 eV for Sn, -1.2 to -0.3 eV for Ti, -1.1 to -0.3 eV for Cr, +0.3 to +0.4 eV for Fe and +0.2 to +0.9 eV for Co (at most 0.3%), and no other element was tested. A distance between such a line and another element's has that error too, and shifts between like compounds should be surer. On the molecules by which we chose the PAW files, r²SCAN's shifts differed on average from those of all-electron PySCF, whose whole core relaxes, by 0.34 eV for Ru (5%; 3 molecules; 0.07 eV in the final-state part alone) and 0.05 eV for C (1%; 10 molecules; 0.03 eV in the final-state part alone). No all-electron calculation has tested the frozen core of Ir. In tests on Al, Cu or Ru, a line moved by 0.02 eV on average and 0.07 at most with the holes twice as far apart, at the same coverage (6 holes, in PBEsol); by 0.01 eV on average and 0.02 at most with a finer k-mesh (6 holes, in PBEsol); by 0.04 eV on average and 0.14 at most with a cutoff of 600 eV and exact projectors (6 holes, in r²SCAN). At the top of a tall species the holes' distance moved one by 0.11 eV. No thicker slab of a metal was tested. No shift of a surface species from a free molecule was checked against measurements, and such a one also has the error of the face's vacuum level. The lines are for this coverage, and include the field of the species in the other cells. In three PBEsol tests outside metals, a quarter of the coverage moved a line by 0.14 to 0.37 eV, or 14 to 27% of the species' change to the vacuum level. A line also depends on its structure: bonds 0.02 Å shorter moved one molecule's Hf 4f by 0.22 eV.", "doubts_on_the_structure": ["Each line's atom is described by its bonds in the structure that was used."], "substrate": {"about": "Its own lines are of a hole in a supercell of 64 atoms of the bulk crystal, at the slab's calculated lattice. The scales' crystals have lattices of their own, so even a pure metal's line can differ a little from the one that sets its scale.", "binding_energy_eV": {"Ir 4f7/2": {"r²SCAN": 60.81, "RPBE": 60.81, "PBEsol": 60.81}}, "clean_face's_work_function_eV": {"r²SCAN": 5.56, "RPBE": 5.35, "PBEsol": 5.64}, "work_function_with_the_species_in_r²SCAN_eV": 3.88}, "lines": [{"line": "Ru 3d5/2", "atom": "Ru1", "which_is": "Ru in C14H17Ru, bonded to 10 C", "atoms_like_it_with_itself": 1, "bond_lengths_ang": {"C": "2.16 to 2.21"}, "height_over_the_clean_face's_outermost_heavy_atom_ang": 4.4, "doubt": "The hole draws much of an electron from the slab, although it lies over 4 Å above the surface. That state may be weak in a spectrum, whose main line would then lie higher.", "binding_energy_eV": {"r²SCAN": 280.17, "RPBE": 280.13, "PBEsol": 280.05}, "shifts": [{"from": "free Ru(EtCp)2's Ru bonded to 10 C", "eV": {"r²SCAN": 0.25, "RPBE": 0.11, "PBEsol": 0.27}, "initial-state_part_in_r²SCAN_eV": 2.08, "final-state_part_in_r²SCAN_eV": -1.83}], "in_r²SCAN": {"bader_charge_without_and_with_the_hole_e": [0.62, 0.35], "species'_gain_of_bader_electrons_with_the_hole": 0.71, "correction_for_the_hole's_images_already_included_eV": -0.05}}, {"line": "C 1s", "atom": "C2", "which_is": "C in C14H17Ru, bonded to 2 H and C, and to Ir of the surface", "atoms_like_it_with_itself": 1, "bond_lengths_ang": {"H": [1.09, 1.1], "C": [1.53], "surface Ir": [2.12]}, "height_over_the_clean_face's_outermost_heavy_atom_ang": 2.2, "binding_energy_eV": {"r²SCAN": 283.11, "RPBE": 283.2, "PBEsol": 283.26}, "shifts": [{"from": "free Ru(EtCp)2's C bonded to 3 H and C", "eV": {"r²SCAN": -1.61, "RPBE": -1.66, "PBEsol": -1.38}, "initial-state_part_in_r²SCAN_eV": 1.67, "final-state_part_in_r²SCAN_eV": -3.28}], "in_r²SCAN": {"bader_charge_without_and_with_the_hole_e": [-0.13, -1.03], "species'_gain_of_bader_electrons_with_the_hole": 0.74, "correction_for_the_hole's_images_already_included_eV": -0.01}}, {"line": "C 1s", "atom": "C3", "which_is": "C in C14H17Ru, bonded to H, 2 C and Ru, and to Ir of the surface", "atoms_like_it_with_itself": 1, "bond_lengths_ang": {"H": [1.14], "C": [1.46, 1.46], "Ru": [2.21], "surface Ir": [2.25]}, "height_over_the_clean_face's_outermost_heavy_atom_ang": 2.3, "binding_energy_eV": {"r²SCAN": 284.5, "RPBE": 284.55, "PBEsol": 284.63}, "shifts": [{"from": "free Ru(EtCp)2's C bonded to H, 2 C and Ru (the mean of 4 such atoms, at 289.77 eV in r²SCAN)", "eV": {"r²SCAN": 0.29, "RPBE": 0.21, "PBEsol": 0.37}, "initial-state_part_in_r²SCAN_eV": 2.36, "final-state_part_in_r²SCAN_eV": -2.07}], "in_r²SCAN": {"bader_charge_without_and_with_the_hole_e": [-0.27, -1.18], "species'_gain_of_bader_electrons_with_the_hole": 0.65, "correction_for_the_hole's_images_already_included_eV": -0.04}}, {"line": "C 1s", "atom": "C4", "which_is": "C in C14H17Ru, bonded to H, 2 C and Ru", "atoms_like_it_with_itself": 7, "bond_lengths_ang": {"H": [1.08], "C": [1.42, 1.43], "Ru": [2.2]}, "height_over_the_clean_face's_outermost_heavy_atom_ang": 4.2, "doubt": "The hole draws much of an electron from the slab, although it lies over 4 Å above the surface. That state may be weak in a spectrum, whose main line would then lie higher.", "binding_energy_eV": {"r²SCAN": 284.69, "RPBE": 284.71, "PBEsol": 284.76}, "shifts": [{"from": "free Ru(EtCp)2's C bonded to H, 2 C and Ru (the mean of 4 such atoms, at 289.77 eV in r²SCAN)", "eV": {"r²SCAN": 0.48, "RPBE": 0.37, "PBEsol": 0.51}, "initial-state_part_in_r²SCAN_eV": 1.97, "final-state_part_in_r²SCAN_eV": -1.49}], "in_r²SCAN": {"bader_charge_without_and_with_the_hole_e": [-0.16, -1.21], "species'_gain_of_bader_electrons_with_the_hole": 0.59, "range_of_the_like_atoms'_initial-state_shifts_from_this_one_eV": [-0.12, 0.05], "correction_for_the_hole's_images_already_included_eV": -0.11}}, {"line": "C 1s", "atom": "C5", "which_is": "C in C14H17Ru, bonded to 3 C and Ru", "atoms_like_it_with_itself": 2, "bond_lengths_ang": {"C": [1.42, 1.46, 1.48], "Ru": [2.17]}, "height_over_the_clean_face's_outermost_heavy_atom_ang": 3.2, "binding_energy_eV": {"r²SCAN": 284.47, "RPBE": 284.49, "PBEsol": 284.6}, "shifts": [{"from": "free Ru(EtCp)2's C bonded to 3 C and Ru", "eV": {"r²SCAN": 0.08, "RPBE": -0.04, "PBEsol": 0.12}, "initial-state_part_in_r²SCAN_eV": 1.87, "final-state_part_in_r²SCAN_eV": -1.79}], "in_r²SCAN": {"bader_charge_without_and_with_the_hole_e": [-0.07, -1.19], "species'_gain_of_bader_electrons_with_the_hole": 0.64, "correction_for_the_hole's_images_already_included_eV": -0.05}}, {"line": "C 1s", "atom": "C6", "which_is": "C in C14H17Ru, bonded to 2 H and 2 C", "atoms_like_it_with_itself": 2, "bond_lengths_ang": {"H": [1.1, 1.1], "C": [1.49, 1.53]}, "height_over_the_clean_face's_outermost_heavy_atom_ang": 3.4, "binding_energy_eV": {"r²SCAN": 284.43, "RPBE": 284.47, "PBEsol": 284.4}, "shifts": [{"from": "free Ru(EtCp)2's C bonded to 2 H and 2 C", "eV": {"r²SCAN": -0.44, "RPBE": -0.54, "PBEsol": -0.43}, "initial-state_part_in_r²SCAN_eV": 1.33, "final-state_part_in_r²SCAN_eV": -1.77}], "in_r²SCAN": {"bader_charge_without_and_with_the_hole_e": [-0.01, -1.07], "species'_gain_of_bader_electrons_with_the_hole": 0.45, "range_of_the_like_atoms'_initial-state_shifts_from_this_one_eV": [0.0, 0.1], "correction_for_the_hole's_images_already_included_eV": -0.07}}, {"line": "C 1s", "atom": "C7", "which_is": "C in C14H17Ru, bonded to 3 H and C", "atoms_like_it_with_itself": 1, "bond_lengths_ang": {"H": [1.09, 1.09, 1.09], "C": [1.53]}, "height_over_the_clean_face's_outermost_heavy_atom_ang": 3.9, "binding_energy_eV": {"r²SCAN": 284.49, "RPBE": 284.57, "PBEsol": 284.45}, "shifts": [{"from": "free Ru(EtCp)2's C bonded to 3 H and C", "eV": {"r²SCAN": -0.22, "RPBE": -0.3, "PBEsol": -0.2}, "initial-state_part_in_r²SCAN_eV": 1.37, "final-state_part_in_r²SCAN_eV": -1.59}], "in_r²SCAN": {"bader_charge_without_and_with_the_hole_e": [-0.01, -1.07], "species'_gain_of_bader_electrons_with_the_hole": 0.45, "correction_for_the_hole's_images_already_included_eV": -0.1}}, {"line": "Ir 4f7/2", "atom": "Ir8", "which_is": "surface Ir bonded to 9 Ir, and to C of the species", "atoms_like_it_with_itself": 2, "bond_lengths_ang": {"Ir": "2.70 to 2.77", "species C": [2.12]}, "height_over_the_clean_face's_outermost_heavy_atom_ang": 0.1, "binding_energy_eV": {"r²SCAN": 60.46, "RPBE": 60.46, "PBEsol": 60.46}, "shifts": [{"from": "the substrate's own line", "eV": {"r²SCAN": -0.35, "RPBE": -0.34, "PBEsol": -0.34}, "initial-state_part_in_r²SCAN_eV": -0.45, "final-state_part_in_r²SCAN_eV": 0.1}], "in_r²SCAN": {"bader_charge_without_and_with_the_hole_e": [0.07, -0.11], "range_of_the_like_atoms'_initial-state_shifts_from_this_one_eV": [0.0, 0.13], "correction_for_the_hole's_images_already_included_eV": 0.0}}, {"line": "Ir 4f7/2", "atom": "Ir9", "which_is": "surface Ir bonded to H and 9 Ir", "atoms_like_it_with_itself": 3, "bond_lengths_ang": {"H": [1.9], "Ir": "2.67 to 2.78"}, "height_over_the_clean_face's_outermost_heavy_atom_ang": 0.0, "binding_energy_eV": {"r²SCAN": 60.3, "RPBE": 60.32, "PBEsol": 60.33}, "shifts": [{"from": "the substrate's own line", "eV": {"r²SCAN": -0.5, "RPBE": -0.49, "PBEsol": -0.48}, "initial-state_part_in_r²SCAN_eV": -0.51, "final-state_part_in_r²SCAN_eV": 0.01}], "in_r²SCAN": {"bader_charge_without_and_with_the_hole_e": [-0.03, -0.18], "range_of_the_like_atoms'_initial-state_shifts_from_this_one_eV": [-0.02, 0.04], "correction_for_the_hole's_images_already_included_eV": 0.0}}], "agreement_of_the_functionals": {"shifts_whose_sign_they_agree_on": 8, "shifts_whose_sign_they_disagree_on": 0, "other_shifts_within_0.1_eV_of_zero_in_one_or_more": 1, "their_mean_span": "0.13 eV, or 27% of the shifts' mean size"}, "clean_face's_top_atoms'_binding_energies_in_r²SCAN_eV": ["Ir bonded to 9 Ir, 0.0 Å deep: 60.34", "Ir bonded to 12 Ir, 2.2 Å deep: 60.96"], "structure": {"about": "In Å, with z along the outward normal. The atoms with lines are numbered, and the rest of the species and the slab's nearest atoms follow.", "cell_ang": [[10.844, 0.0, 0.0], [-5.422, 9.391, 0.0], [0.0, 0.0, 24.0]], "atoms": ["Ru1 0.00 0.00 0.00", "C2 -2.19 3.44 -2.14", "C3 -0.78 0.36 -2.03", "C4 -2.08 0.72 -0.14", "C5 -1.27 1.37 -1.11", "C6 3.18 -0.01 -0.92", "C7 4.63 -0.03 -0.44", "Ir8 -1.99 3.11 -4.22", "Ir9 -0.63 5.47 -4.34", "C -1.10 2.84 -1.25", "C -1.23 -0.93 -1.51", "C -2.05 -0.69 -0.39", "H -2.61 1.21 0.66", "H -1.17 3.29 -0.25", "H -0.10 3.07 -1.64", "H -2.22 4.52 -1.98", "H -3.17 3.05 -1.83", "H 0.30 0.45 -2.38", "H -0.98 -1.90 -1.93", "H -2.57 -1.44 0.19", "C 1.61 -1.30 0.72", "C 2.20 -0.10 0.20", "C 1.68 1.00 0.97", "C 0.80 0.48 1.96", "C 0.75 -0.95 1.80", "H 1.80 -2.29 0.34", "H 3.02 -0.84 -1.61", "H 3.00 0.90 -1.50", "H 4.85 -0.95 0.11", "H 4.84 0.82 0.22", "H 5.31 0.02 -1.30", "H 1.94 2.04 0.82", "H 0.26 1.05 2.69", "H 0.17 -1.63 2.40", "H 0.77 4.67 -3.33", "Ir -0.62 0.72 -4.25", "Ir 3.44 7.76 -4.37", "Ir -1.96 6.21 -6.55", "Ir -1.96 7.78 -4.37", "Ir 0.75 6.21 -6.54", "Ir -0.62 3.86 -6.51", "Ir -3.33 5.45 -4.38", "Ir 0.75 7.80 -4.36", "Ir -4.69 3.08 -4.37", "Ir -8.72 0.73 -4.37", "Ir -3.35 0.74 -4.36", "Ir -3.31 3.86 -6.52", "Ir -1.95 1.52 -6.48", "Ir 0.76 3.06 -4.34", "Ir 2.14 5.45 -4.33", "Ir -4.65 7.76 -4.38", "Ir -6.03 0.74 -4.37", "Ir 4.82 5.43 -4.37"]}, "run_times": ["the ground state of a slab in VASP, in PBEsol and then RPBE and then r²SCAN (97 atoms): 4,685 s on 16 vCPUs (AMD EPYC).", "a core hole of a slab in VASP, in PBEsol and then RPBE and then r²SCAN, 9 runs (97 atoms): 1,587 to 3,165 s each on 16 vCPUs (AMD EPYC, Intel Xeon)."]}